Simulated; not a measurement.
{"formula": "ThTc4Ge2", "space_group": "Cmmm", "property": "orbital make-up of the electronic states", "method": {"name": "r²SCAN, with Löwdin's projections of the states", "program": "our DFT code", "known_error": "In our tests on 61 crystals, our DFT code and VASP agreed within 0.05 eV on a centre and 1 point on a share nine times in ten, but another choice of orbitals often changes a share by 10 to 60% of itself, and typically moves a centre by 0.1 eV, or by 0.3 for an early metal's d and 0.7 for a metal's p."}, "notes": ["Our DFT code projects the states on free atoms' orbitals, made orthogonal by Löwdin's method, and our own script averages over energy, so counts and shares are approximate.", "A shell's centre is the mean energy of the middle 80% of its filled states, over all its element's atoms, and its marks are the means around their 10% and 90% points. Its count includes its share of the bonds, so a formally empty shell has one too.", "Energies are from the Fermi level, and states are counted down to −12 eV, or −17 for Th 6d, Ge 4s and Ge 4p. A shell may have gaps between its marks, so its centre is a mean and needn't be a level. Weight in a distant band can pull a mark far out, and the centre too.", "Densities of states are of both spins, and are converged to about 5%, except beside narrow peaks and in dips. Those at the Fermi level are averaged over about 0.1 eV, so beside a steep edge they take in its tail.", "The rest of the states lies in shells that aren't named, such as most elements' outer s, or in no orbital, as between the atoms. Most metals' empty p shells aren't projected on, so their neighbours' counts and shares take in part of that weight.", "The d shell of Th is wide enough to take in part of the neighbours' states, so its weight in the filled states and at the Fermi level can be too high.", "The f shell of Th is empty in the free atom, so its count is mixed in from other states, and its weight in the filled states and at the Fermi level depends much on the projection.", "These states are calculated without spin–orbit coupling, which would split Th 5f and Th 6d."], "values": {"filled_shells": {"Th 6d": {"electrons_per_atom": 2.7, "centre_eV": -2.74, "lower_mark_eV": -7.6, "upper_mark_eV": -0.7}, "Th 5f": {"electrons_per_atom": 0.5, "centre_eV": -1.62, "lower_mark_eV": -4.9, "upper_mark_eV": -0.3}, "Tc 4d": {"electrons_per_atom": 6.1, "centre_eV": -2.65, "lower_mark_eV": -4.8, "upper_mark_eV": -0.7}, "Ge 4s": {"electrons_per_atom": 1.3, "centre_eV": -9.3, "lower_mark_eV": -10.6, "upper_mark_eV": -4.9}, "Ge 4p": {"electrons_per_atom": 2.9, "centre_eV": -3.4, "lower_mark_eV": -6.1, "upper_mark_eV": -1.0}}, "states_at_the_fermi_level_per_eV_per_atom": 0.52, "mean_states_per_eV_per_atom_in_ranges_from_the_fermi_level": {"−1.5 to 0 eV": 0.88, "−0.3 to 0 eV": 0.56, "0 to 0.3 eV": 0.47, "0 to 1.5 eV": 0.53}, "shares_at_the_fermi_level_percent": {"Tc 4d": 73, "Ge 4p": 6, "Th 6d": 6, "Th 5f": 5, "Ge 4s": 1, "the rest": 9}, "states_at_the_fermi_level_per_eV_per_atom_of_its_element": {"Th 6d": 0.22, "Th 5f": 0.19, "Tc 4d": 0.66, "Ge 4s": 0.013, "Ge 4p": 0.11}}, "structure": {"cell": {"a": 4.182, "b": 14.1, "c": 4.131}, "sites": [["Th", "2a", 0, 0, 0], ["Tc", "4i", 0, 0.3013, 0], ["Tc", "4j", 0, 0.1942, 0.5], ["Ge", "4j", 0, 0.41, 0.5]], "relaxed_in": "r²SCAN", "starting_structure": "a calculated one from the Open Quantum Materials Database"}, "ground_state": {"method": "r²SCAN", "program": "our DFT code", "energy_above_hull_meV_per_atom": 0, "magnetic_order": "none"}, "notes_on_the_results": {"notes": ["Within 1.5 eV of the Fermi level the density of states, per eV and atom and averaged over about 0.1 eV, is highest (1.70) at the lower end of that range. Within 1.5 eV of the Fermi level it is lowest (0.33) at +0.55 eV."]}, "run_times": {"this_property": ["Our DFT code, r²SCAN single point with density of states (7 atoms, 9×9×9 k-mesh, 16×16×16 k-mesh for the density of states): 36 s on 16 vCPUs (Intel Xeon)."]}}